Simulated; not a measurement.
{"material": "amorphous HfSiO₄", "defect": "P in place of Hf", "method": "These results are calculated by density functional theory, in the hybrid HSE06 unless a key names another functional. The film is modelled by 6 periodic cells, with no surface, which were chosen from 8 for a low energy, a wide gap and few dangling bonds. First the learned potential PET-MAD-S 1.6 quenched them from the melt at about 70 K/ps, with springs to keep hot anions from pairing. r²SCAN then aged each by keeping whichever of over 100 local disturbances lowered it, and r²SCAN+rVV10 relaxed it to zero stress. Plain r²SCAN then relaxed its atoms once more. Each site is a random Hf atom of a cell. The film only relaxes about the defect, and isn't melted or annealed with it, so an impurity that was there during growth may be bonded otherwise. Our plane-wave PAW DFT code relaxed each charge at fixed volume and spin, first in r²SCAN (500 eV) from distorted starts and from the neighbouring charges' structures, and then in HSE06 (450 eV) from the best of those, at Γ. Spin–orbit coupling and zero-point motion are left out. Charged cells have Kumagai and Oba's correction, and vertical levels that of Gake et al., both in our own code, with the film's dielectric constants from perturbation theory in r²SCAN, at Γ in one to three of its cells.", "known_error": "In our tests, mostly on vacancies, H and main-group guests in oxides and nitrides, a site's thermodynamic level in HSE06 moved by 0.05 eV in VASP at the same structures (root mean square), by 0.2 in a cell four times as large, and by 0.2 with 60% more starts, which moved a mean of six sites by 0.1. Most hardly moved, and a few by 1 eV or more. Those starts moved HSE06's vertical levels by 0.4 eV, and formation energies in both HSE06 and r²SCAN by 0.2, apart from two sites in Si₃N₄. Where we compared them, HSE06's gaps of such cells lay from about 1.5 eV under measured ones (SiO₂ and AlN) to about 1 over (Nb₂O₅), so whether a level near an edge is in a real film's gap isn't settled.", "check_against_measurements": "In HSE06, eleven vertical levels in amorphous oxides were 0.9 eV from measured absorption, photoemission and detrapping energies (root mean square), which misses our bar of 0.6, though an absorption also has the attraction that these leave out. The error in a change was 1.2 eV, against 2.1 for predicting none. HSE06's thermodynamic levels in two silicate glasses failed against redox potentials in melts: under 80% of pairs were in order, and changes were worse than predicting none. A melt compensates each charge and these cells don't, and the errors follow the defect's charge, by about 1 eV for each unit.", "definitions": "A level is the Fermi level at which two relaxed charges are equal in energy, whatever barrier lies between them. A vertical level keeps the atoms of its first charge, and has no attraction between electron and hole. Each method's edges are its own highest filled and lowest empty levels of the same cell with nothing added. They can be tail states, and they and the film's own traps can lie on the miscoordinated atoms that a fast quench leaves. U is the level at which a charge gains an electron less that at which it loses one. It is given only at sites where every carrier is on or beside the defect, and the spin on the P changes in both steps with no bond between anions made or broken, so its mean needn't be the difference of the mean levels. A carrier counts as spread if under about half of it lies in a sphere of 15 atoms' volume. So small a cell can't hold a shallow, hydrogen-like state. A state with no unpaired electron is spin-restricted. Each method has its own state of each charge, which is the lowest that it found, except that one with a spread carrier has to be 0.7 eV lower to count, and one with a carrier trapped elsewhere 0.5 eV. Charges that weren't tried can be lower, as the film itself can trap further carriers. A bond is any contact within 0.45 Å of the covalent radii's sum that no third atom bridges at over 80°. Formation energies have the Fermi level at the method's own valence edge, and exchange atoms with black P and hcp Hf. They leave out what the glass itself gained, where undoing the defect shows a gain. If the P held all the change, its formal valence would be the charge plus 4.", "charges_tried": ["+1", "0", "−1"], "sites": 6, "levels": [{"charges": "+1/0", "above_valence_edge_in_hse06_ev": {"mean": 4.77, "standard_deviation": 0.41, "sites": 6}, "below_conduction_edge_in_hse06_ev": {"mean": 1.17, "standard_deviation": 0.43, "sites": 6}, "above_valence_edge_by_site_in_hse06_ev": [4.95, 5.34, 4.22, 4.39, 4.98, 4.71], "above_valence_edge_where_all_carriers_are_on_or_beside_the_defect_in_hse06_ev": {"mean": 4.72, "standard_deviation": 0.45, "sites": 5}, "above_valence_edge_in_r2scan_ev": {"mean": 3.79, "standard_deviation": 0.46, "sites": 6}, "notes_on_hse06": ["At 1 of the 6 sites a carrier lies mainly on the film's atoms beyond the defect's first neighbours at charge 0, in a trap that the film has anyway or that the defect made."]}, {"charges": "0/−1", "above_valence_edge_in_hse06_ev": {"mean": 2.74, "standard_deviation": 0.53, "sites": 6}, "below_conduction_edge_in_hse06_ev": {"mean": 3.2, "standard_deviation": 0.51, "sites": 6}, "above_valence_edge_by_site_in_hse06_ev": [2.27, 3.14, 2.88, 2.08, 3.47, 2.6], "above_valence_edge_where_all_carriers_are_on_or_beside_the_defect_in_hse06_ev": {"mean": 2.59, "standard_deviation": 0.43, "sites": 5}, "above_valence_edge_in_r2scan_ev": {"mean": 1.97, "standard_deviation": 0.48, "sites": 6}, "notes_on_hse06": ["At 1 of the 6 sites a carrier lies mainly on the film's atoms beyond the defect's first neighbours at charge 0, in a trap that the film has anyway or that the defect made."]}, {"charges": "+1/−1", "above_valence_edge_in_hse06_ev": {"mean": 3.75, "standard_deviation": 0.4, "sites": 6}, "below_conduction_edge_in_hse06_ev": {"mean": 2.19, "standard_deviation": 0.4, "sites": 6}, "above_valence_edge_by_site_in_hse06_ev": [3.61, 4.24, 3.55, 3.23, 4.23, 3.66], "above_valence_edge_in_r2scan_ev": {"mean": 2.88, "standard_deviation": 0.41, "sites": 6}}], "vertical_levels": [{"from_charge": "0", "to_charge": "+1", "above_valence_edge_in_hse06_ev": {"mean": 0.18, "standard_deviation": 0.85, "sites": 5}, "below_conduction_edge_in_hse06_ev": {"mean": 5.76, "standard_deviation": 0.81, "sites": 5}, "above_valence_edge_by_site_in_hse06_ev": [-0.39, 1.68, -0.12, -0.21, null, -0.06], "notes_on_hse06": ["At 4 of the 6 sites it lies within the valence band.", "At 1 of the 6 sites there is no value, as a carrier lay away from the defect, the orbital nearest the gap wasn't the defect's, the changed state wasn't found on it, or a calculation failed. The mean leaves such sites out."]}, {"from_charge": "0", "to_charge": "−1", "above_valence_edge_in_hse06_ev": {"mean": 4.68, "standard_deviation": 0.7, "sites": 5}, "below_conduction_edge_in_hse06_ev": {"mean": 1.27, "standard_deviation": 0.66, "sites": 5}, "above_valence_edge_by_site_in_hse06_ev": [4.31, 5.84, 4.7, 4.03, null, 4.5], "notes_on_hse06": ["At 1 of the 6 sites there is no value, as a carrier lay away from the defect, the orbital nearest the gap wasn't the defect's, the changed state wasn't found on it, or a calculation failed. The mean leaves such sites out."]}, {"from_charge": "−1", "to_charge": "0", "above_valence_edge_in_hse06_ev": {"mean": 0.74, "standard_deviation": 0.29, "sites": 5}, "below_conduction_edge_in_hse06_ev": {"mean": 5.19, "standard_deviation": 0.25, "sites": 5}, "above_valence_edge_by_site_in_hse06_ev": [0.49, null, 1.11, 0.41, 0.9, 0.77], "notes_on_hse06": ["At 1 of the 6 sites there is no value, as a carrier lay away from the defect, the orbital nearest the gap wasn't the defect's, the changed state wasn't found on it, or a calculation failed. The mean leaves such sites out."]}], "u_by_charge_in_hse06_ev": {"0": {"mean": -2.13, "standard_deviation": 0.49, "sites": 5}}, "states_in_hse06": [{"charge": "+1", "sites_where_it_is_the_lowest_of_the_charges_tried_somewhere_in_the_gap": 6, "sites_by_unpaired_electrons": {"0": 6}, "bonds_of_the_added_P": {"O": {"mean_number": 4.0, "mean_length_angstrom": 1.53}}, "formation_energy_in_r2scan_ev": {"mean": 2.78, "standard_deviation": 0.56, "sites": 6}}, {"charge": "0", "sites_by_where_its_carriers_lie": {"on or beside the defect": 5, "some trapped elsewhere in the film": 1}, "sites_where_it_is_the_lowest_of_the_charges_tried_somewhere_in_the_gap": 0, "sites_by_unpaired_electrons": {"1": 6}, "sites_by_element_with_most_spin": {"P": 5, "Hf": 1}, "the_guests_spin_and_bonds_are_of": "the 5 of these sites with no carrier elsewhere", "spin_on_the_added_P_where_the_state_has_unpaired_electrons": {"mean": 0.57, "standard_deviation": 0.04, "sites": 5}, "bonds_of_the_added_P": {"O": {"mean_number": 3.2, "mean_length_angstrom": 1.57}}, "formation_energy_in_r2scan_ev": {"mean": 6.57, "standard_deviation": 0.46, "sites": 6}}, {"charge": "−1", "sites_by_where_its_carriers_lie": {"on or beside the defect": 6}, "sites_where_it_is_the_lowest_of_the_charges_tried_somewhere_in_the_gap": 6, "sites_by_unpaired_electrons": {"0": 6}, "bonds_of_the_added_P": {"O": {"mean_number": 3.0, "mean_length_angstrom": 1.64}}, "formation_energy_in_r2scan_ev": {"mean": 8.53, "standard_deviation": 0.43, "sites": 6}}], "film": {"cells": 6, "atoms_in_a_cell": {"Hf": 18, "O": 72, "Si": 18}, "atoms_of_all_its_cells_by_number_of_bonds_in_r2scan": {"Hf": {"5": 20, "6": 59, "7": 25, "8": 4}, "O": {"2": 219, "3": 196, "4": 17}, "Si": {"4": 107, "5": 1}}, "density_in_r2scan_rvv10_g_per_cm3": 5.42, "static_dielectric_constant_in_r2scan": 9.19, "electronic_dielectric_constant_in_r2scan": 3.09, "gap_in_hse06_ev": 5.94, "gap_in_r2scan_ev": 4.77, "cells_found_to_trap_one_hole_stably_with_nothing_added_in_hse06": "6 of 6", "level_of_that_hole_above_valence_edge_in_hse06_ev": {"mean": 0.82, "standard_deviation": 0.19, "sites": 6}, "cells_found_to_trap_one_electron_stably_with_nothing_added_in_hse06": "6 of 6", "level_of_that_electron_above_valence_edge_in_hse06_ev": {"mean": 5.36, "standard_deviation": 0.13, "sites": 6}}, "run_times": ["a batch of r²SCAN relaxations in our DFT code, 112 runs (108 atoms): 13 to 680 s each on 16 vCPUs (AMD EPYC, Intel Xeon).", "a batch of HSE06 relaxations in our DFT code, 30 runs (108 atoms): 52 to 426 s each on 16 vCPUs (AMD EPYC, Intel Xeon).", "a batch of HSE06 single points in our DFT code, 6 runs (108 atoms): 121 to 241 s each on 16 vCPUs (AMD EPYC)."]}